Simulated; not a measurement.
{"fragment": "SiH3", "formula": "SiH3", "covered_by": "Si*, 12 in the cell, or 8.9 a nm²", "face": "Mo₃Si(110)", "about": "Part of a network of reactions for the thermal atomic layer deposition of Mo3Si on itself. The slab was cut from the crystal at rev-vdW-DF2's lattice (a = 4.891 Å), and is 6.7 Å thick, with its lowest 44% of atoms held and Si outermost. In rev-vdW-DF2 it had the lowest surface energy of 15 endings of 5 low-index faces that aren't polar, each in its smallest cell, at chemical potentials midway between those of the film's equilibria with its two neighbouring solids. In rev-vdW-DF2's tests of this slab with Cl, CO and an adatom, a finer k-mesh than the energies' moved an energy of adsorption by up to 0.008 eV (0.5%), a wider cell (where the site was the same) by 0.005 eV (0.3%), and more held layers by 0.05 eV (3.1%), where the percentages are of those energies' mean size.", "method": "Plane-wave PAW DFT in our DFT code. rev-vdW-DF2 made the structures and vibrations, from starts that learned potentials proposed, and r²SCAN+rVV10, optB88-vdW and RPBE are single points on those structures. optB88-vdW is close kin to rev-vdW-DF2, so their agreement shows little. RPBE has no dispersion, so it binds large fragments too weakly, to the slab and to each other. A star marks what is adsorbed. Energies are electronic, with no zero-point energy unless they say so. PET-MAD ran with D3 dispersion. The slab is Mo48Si24, with its lowest 32 atoms held, in a cell of 1.35 nm² by 25 Å, with a dipole correction. Its k-mesh is 2×2 shifted for structures and 3×3 shifted for energies, which are extrapolated from a Gaussian smearing of 0.2 eV. Each energy had a search for lower electronic states. rev-vdW-DF2's also tested for a magnet, and the other methods have spin only where it found one. In a bond or a structure the slab's atoms are marked (s) and the layer's (l), and z is from the slab's highest atom under the layer alone. Atoms count as bonded within 1.22 times the sum of their covalent radii plus 0.1 Å, and hollows of different stacking aren't told apart. Wavenumbers are with the slab held still, so by the reduced mass the stretch of a bond to one of its atoms is too low, by up to about half where that atom is much the lighter. The layer is held still too, so the stretch of a heavy atom's bond to one of its light atoms can be several times too low. The layer serves as the surface. Its atoms stay near their places in the lowest arrangement found in which all touch the slab, and none of the slab's moves by over about 1.8 Å. Each energy is taken against that layer alone. Whatever the equation names is added to the whole layer. Whether such a layer would form, or last at a process's temperature, isn't tested here.", "the_layer_alone_in_rev-vdW-DF2": {"copies_by_their_bonds": {"Si to 3 Mo and 2 Si": 6, "Si to 2 Mo and 2 Si": 4, "Si to 3 Mo and 1 Si": 2}, "contacts_of_bonding_length_between_copies": {"Si–Si": 9}}, "known_errors": ["Against 9 binding energies of H, O and small molecules on Ru, Rh and Ir, derived from measurements, the mean absolute error was 0.33 eV (29% of the mean size) in rev-vdW-DF2, 0.49 (43%) in r²SCAN+rVV10, 0.33 (29%) in optB88-vdW and 0.29 (25%) in RPBE. In rev-vdW-DF2, all of them were too strong. RPBE's error is mostly that of NH₃ and two alkanes, which it binds too weakly or not at all. In rev-vdW-DF2, 7 differences between them of over 0.2 eV (0.61 on average) were 25% off, and 100% had the right sign. So rev-vdW-DF2 missed our pass mark (0.2 eV and 25%, with differences under 50% off and 85% right in sign). Trends between faces are barely tested. No measured case had a halogen, a precursor or a large ligand, or was on Mo or a compound.", "That check is of clean faces. Among spectators only two values were checked, water's binding among O on Ru and CO's barrier to burning among O on Rh (with 0.44 of a layer, against the measured 0.5), and the mean absolute error was 0.18 eV (20% of the mean size) in rev-vdW-DF2, 0.33 (37%) in r²SCAN+rVV10, 0.18 (21%) in optB88-vdW and 0.27 (30%) in RPBE. These are too few for a pass.", "A lower arrangement may exist. A fragment that is no step's reactant has seldom had such a start.", "Of 161 random states and tops on covered faces, a search twice as long from another seed found one lower by over 0.1 eV for 29 (18%), by 1.12 eV at most, and only a higher one for 25. It found one for 1 of the 2 that had none.", "In 14 random cases with no spin in the narrower cells, VASP's r²SCAN+rVV10 gave the saddles' heights over their two ends within 0.008 eV of this program's on average (1.0% of their mean size), and 0.04 eV at worst."], "search": "The learned potential PET-MAD relaxed 32 starts, and then 16 changes to the lowest. Another learned potential relaxed the lowest again, with more starts. DFT relaxed 3 of the proposed structures.", "reaction": "SiH4(g) → SiH3* + 0.5 H2(g)", "its_energy_eV": {"covered": {"rev-vdW-DF2": -0.74, "r²SCAN+rVV10": -0.87, "optB88-vdW": -0.75, "RPBE": -0.42, "range": "0.45 eV, 65% of their mean size (0.13 eV without RPBE)", "signs": "agree"}, "clean": {"rev-vdW-DF2": -1.18, "r²SCAN+rVV10": -1.31, "optB88-vdW": -0.98, "RPBE": -0.67}}, "rise_from_the_clean_face_eV": {"rev-vdW-DF2": 0.44, "r²SCAN+rVV10": 0.45, "optB88-vdW": 0.24, "RPBE": 0.26, "range": "0.21 eV, 60% of their mean size (0.21 eV without RPBE)", "signs": "agree"}, "in_rev-vdW-DF2": {"bonded": "Si to 1 Si", "bonded_on_the_clean_face": "Si to 2 Mo and 2 Si; H to 1 Mo (×2)", "bonds_to_the_slab_Å": {"Si1–Si(l)": [2.34]}, "own_bonds_Å": {"Si1–H2": 1.49, "Si1–H3": 1.49, "Si1–H4": 1.49}, "bader_charge_e": 0.19, "bader_charges_e": {"Si1": 2.11, "H2": -0.64, "H3": -0.64, "H4": -0.64}, "work_function_eV": {"the_layer_alone": 4.97, "with_it": 4.79}, "wavenumbers_cm-1": "58 64 122 287 479 493 821 896 908 2137 2157 2161", "structure_Å": "Si1 0.00 0.00 3.54; H2 0.82 0.90 4.40; H3 0.03 -1.39 4.08; H4 -1.40 0.51 3.48; Si(l) 0.92 0.02 1.39"}, "run_times": ["a search for a fragment's layers with the learned potential PET-MAD (104 atoms): 2,033 s on 16 vCPUs (AMD EPYC).", "anneals by molecular dynamics, and relaxations with a learned potential, and not DFT (84 atoms): 94 s on one shared H100.", "relaxations with a learned potential, and not DFT, 2 runs (84 to 88 atoms): 1 to 4 s each on one shared H100.", "rev-vdW-DF2 relaxation of a slab in our DFT code, 7 runs (84 to 88 atoms): 54 to 129 s each on 16 vCPUs (AMD EPYC).", "rev-vdW-DF2 single point on a slab in our DFT code, with a search for lower electronic states, 5 runs (84 to 88 atoms): 22 to 727 s each on 16 vCPUs (AMD EPYC, Intel Xeon).", "a search for a fragment's poses with the learned potential PET-MAD (88 atoms): 115 s on 16 vCPUs (Intel Xeon).", "r²SCAN+rVV10 single point on a slab in our DFT code, with a search for lower electronic states, 2 runs (84 to 88 atoms): 181 to 233 s each on 16 vCPUs (Intel Xeon).", "optB88-vdW single point on a slab in our DFT code, with a search for lower electronic states, 2 runs (84 to 88 atoms): 46 to 70 s each on 16 vCPUs (AMD EPYC, Intel Xeon).", "RPBE single point on a slab in our DFT code, with a search for lower electronic states, 2 runs (84 to 88 atoms): 51 to 61 s each on 16 vCPUs (AMD EPYC, Intel Xeon).", "rev-vdW-DF2 force constants of an adsorbate by finite differences in our DFT code (88 atoms): 542 s on 16 vCPUs (Intel Xeon)."]}